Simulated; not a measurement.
{"formula": "Nb3Au", "space_group": "P4/mmm", "property": "electric field gradients and quadrupole couplings", "method": {"name": "r²SCAN", "program": "dft", "known_error": "These runs use's own PAW data, which differ from the ground state's."}, "notes": ["The gradients are for atoms at rest. Vzz is the tensor's principal value of largest size. A coupling is the size of eQVzz/h, for the isotope's tabulated quadrupole moment Q (Stone, IAEA, INDC(NDS)-0833, 2021). A site's number counts its element's sites in the structure's order.", "Spin–orbit coupling is left out, which can move the gradients at and beside Au. In our tests it moved some heavy elements' by next to nothing, and Bi's in Bi₂Se₃ by over half."], "caution": "Some of these results are doubtful; see the notes after them.", "structure": {"cell": {"a": 3.38, "c": 6.242}, "sites": [["Nb", "1a", 0, 0, 0], ["Nb", "2h", 0.5, 0.5, 0.2383], ["Au", "1b", 0, 0, 0.5]], "relaxed_in": "r²SCAN", "starting_structure": "a calculated one from the Alexandria database"}, "values": {"sites": {"Nb1": {"Vzz_1e21_V_per_m2": 6.22, "asymmetry": 0.0, "isotope": "93Nb", "quadrupole_coupling_size_MHz": 48.1, "highest_NQR_line_MHz": 8.02}, "Nb2": {"Vzz_1e21_V_per_m2": 4.51, "asymmetry": 0.0, "isotope": "93Nb", "quadrupole_coupling_size_MHz": 34.9, "highest_NQR_line_MHz": 5.82}, "Au": {"Vzz_1e21_V_per_m2": -18.2, "asymmetry": 0.0, "Vzz_axis": "along c (towards a neighbouring Nb)", "isotope": "197Au", "quadrupole_coupling_size_MHz": 241, "highest_NQR_line_MHz": 121}}}, "ground_state": {"method": "r²SCAN", "program": "dft", "energy_above_hull_meV_per_atom": 45, "magnetic_order": "none"}, "notes_on_the_results": {"notes": ["By Löwdin's projections in the DFT code, Au's d orbitals hold 9.50 electrons, and dxy + dx²−y² − (dxz + dyz)/2 − dz² is +0.05, with z along the axis of Vzz. These counts move charge from anions to cations, so they compare only between sites with like neighbours, and to about 0.03 electron. A positive imbalance makes Vzz more positive, but uneven p orbitals, which aren't counted, often outweigh it.", "The gradient at Au is less sure than the known error says. Those of linear gold(I) were 11 to 38% too small, and those of square-planar gold(III) up to 1.9 mm/s off, most of all where the measured one is near zero.", "At Nb1 and Nb2, a coarser mesh of k-points may change the gradient by up to a quarter, or by 0.04 × 10²¹ V/m² where it is small.", "The remaining notes are on the crystal's structure and ground state.", "Another structure of this formula, a measured one (COD 1510254) in space group Pm-3n, lies 39 meV per atom below the crystal."]}, "run_times": {"this_property": ["r²SCAN single point with electric field gradients (4 atoms, 13,824 k-points): 98 s on 4 vCPUs (Intel Xeon).", "r²SCAN single point with electric field gradients on a coarser k-mesh as a check (4 atoms, 5,202 k-points): 39 s on 4 vCPUs (Intel Xeon).", "r²SCAN single point (4 atoms, 3,072 k-points): 19 s on 4 vCPUs (Intel Xeon).", "Together these used 10 vCPU-minutes."]}}